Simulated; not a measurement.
{"formula": "RuIr2Ga3", "space_group": "Cmmm", "property": "orbital make-up of the electronic states", "method": {"name": "r²SCAN, with Löwdin's projections of the states", "program": "our DFT code", "known_error": "In our tests on 61 crystals, our DFT code and VASP agreed within 0.05 eV on a centre and 1 point on a share nine times in ten, but another choice of orbitals often changes a share by 10 to 60% of itself, and typically moves a centre by 0.1 eV, or by 0.3 for an early metal's d and 0.7 for a metal's p."}, "notes": ["Our DFT code projects the states on free atoms' orbitals, made orthogonal by Löwdin's method, and our own script averages over energy, so counts and shares are approximate.", "A shell's centre is the mean energy of the middle 80% of its filled states, over all its element's atoms, and its marks are the means around their 10% and 90% points. Its count includes its share of the bonds, so a formally empty shell has one too.", "Energies are from the Fermi level, and states are counted down to −12 eV, or −17 for Ga 4s and Ga 4p. A shell may have gaps between its marks, so its centre is a mean and needn't be a level. Weight in a distant band can pull a mark far out, and the centre too.", "Densities of states are of both spins, and are converged to about 5%, except beside narrow peaks and in dips. Those at the Fermi level are averaged over about 0.1 eV, so beside a steep edge they take in its tail.", "The rest of the states lies in shells that aren't named, such as most elements' outer s, or in no orbital, as between the atoms. Most metals' empty p shells aren't projected on, so their neighbours' counts and shares take in part of that weight.", "These states are calculated without spin–orbit coupling, which would split Ir 5d."], "structure": {"cell": {"a": 4.257, "b": 12.779, "c": 6.023}, "sites": [["Ru", "4i", 0, 0.3349, 0], ["Ir", "2a", 0, 0, 0], ["Ir", "2d", 0, 0, 0.5], ["Ir", "4j", 0, 0.3348, 0.5], ["Ga", "4l", 0, 0.5, 0.2454], ["Ga", "8n", 0, 0.1688, 0.2433]], "relaxed_in": "r²SCAN", "starting_structure": "a calculated one from the Alexandria database"}, "values": {"filled_shells": {"Ru 4d": {"electrons_per_atom": 7.5, "centre_eV": -2.31, "lower_mark_eV": -5.5, "upper_mark_eV": -0.7}, "Ir 5d": {"electrons_per_atom": 8.1, "centre_eV": -3.2, "lower_mark_eV": -6.1, "upper_mark_eV": -1.2}, "Ga 4s": {"electrons_per_atom": 1.0, "centre_eV": -8.16, "lower_mark_eV": -10.6, "upper_mark_eV": -4.8}, "Ga 4p": {"electrons_per_atom": 2.1, "centre_eV": -4.88, "lower_mark_eV": -9.1, "upper_mark_eV": -1.6}}, "states_at_the_fermi_level_per_eV_per_atom": 0.19, "mean_states_per_eV_per_atom_in_ranges_from_the_fermi_level": {"−1.5 to 0 eV": 0.67, "−0.3 to 0 eV": 0.23, "0 to 0.3 eV": 0.18, "0 to 1.5 eV": 0.32}, "shares_at_the_fermi_level_percent": {"Ir 5d": 38, "Ru 4d": 28, "Ga 4p": 21, "Ga 4s": 5, "the rest": 9}, "states_at_the_fermi_level_per_eV_per_atom_of_its_element": {"Ru 4d": 0.31, "Ir 5d": 0.21, "Ga 4s": 0.018, "Ga 4p": 0.077}}, "ground_state": {"method": "r²SCAN", "program": "our DFT code", "energy_above_hull_meV_per_atom": 4, "magnetic_order": "none"}, "notes_on_the_results": {"notes": ["Within 1.5 eV of the Fermi level the density of states, per eV and atom and averaged over about 0.1 eV, is highest (1.11) at the lower end of that range. Within 1.5 eV of the Fermi level it is lowest (0.16) at +0.60 eV."]}, "run_times": {"this_property": ["Our DFT code, r²SCAN single point with density of states (12 atoms, 486 k-points, 2,816-point k-mesh for the density of states): 39 s on 16 vCPUs (AMD EPYC)."]}}